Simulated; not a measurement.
{"material": "amorphous Hf₀.₆Y₀.₄O₁.₅₄N₀.₁₇ on SiGe", "family": "amorphous insulators on silicon, germanium and other cubic channels", "design": {"channel": "SiGe", "host": "Hf", "guest": "Y", "share": 0.4, "nitrogen": 0.1}, "what": "one periodic stack of amorphous Hf₀.₆Y₀.₄O₁.₅₄N₀.₁₇ and SiGe(001), with two interfaces", "formula": "Hf26Y17Ge44N9O80Si44", "method": "A stack is periodic, with two abrupt interfaces on SiGe(001), and has no native oxide, interlayer, hydrogen or fixed charge. The insulator has just enough extra anions to take the electrons of the faces' cut bonds. The channel is an unstrained, ordered cell of eight atoms, and not a random alloy. The insulator was melted and quenched between the faces by the learned potential PET-MAD, with every mass set to 25 u, under restraints that keep the channel whole, its back bonds free of anions, the anions apart and the film unpolarised. Then r²SCAN relaxed it for up to about eight steps at one k-point, with the channel's inner planes held, and lined up the two sides by the potentials at their atoms. The insulator's edges are medians over 6 cells of the glass alone, which PET-MAD quenched and r²SCAN relaxed. They are from PBE0 with 1/ε∞ of exact exchange, in one snapshot of PET-MAD's zero-point and 300 K vibrations. The channel's edges are HSE06's at r²SCAN's lattice, with the valence edge raised as spin–orbit coupling raises r²SCAN's. The code is our DFT code, but for the channel's lattice and spin–orbit shift and the glass's ε∞, which are VASP's.", "check_against_measurements": {"summary": "This method failed its check, against internal photoemission from one group on 12 channels and photoemission from seven groups on silicon. Between channels, a change in the insulator's conduction edge over the channel's valence edge was 0.68 eV off (root mean square), where 0.5 was allowed and predicting no change gives 0.70. A change of insulator was 0.69 eV off for electrons, against 0.64, and 0.87 for holes, against 0.92. Without silica, both were about twice as far off as predicting no change. Against internal photoemission, the conduction edges of insulators other than silica lay 0.5 eV too low on silicon, on average, and 0.5 eV too high on germanium. Barriers for holes were 0.7 eV too high on average, and Al₂O₃'s and HfO₂'s on silicon 0.9 to 2.3 eV too high. Nine of the alloy channels weren't compared, SiGe among them. The channel's gap, which the barrier for electrons subtracts, is unchecked, as are the density, the permittivity and the bonds.", "properties": {}}, "caveats": ["The potential feels no long-range field, and it sets where the ions near the interface end up, and so the interface's dipole. Melting eight pairs again in r²SCAN moved their mean barriers by up to 0.7 eV, and the standard errors leave that out.", "A stack has a gap if r²SCAN gives it over 0.3 eV at its one k-point. The others are averaged in, and the mean is unsound if they are the majority.", "By our own rule, a cell is partly crystallised if its cations' strongest Bragg peak is over half a perfect crystal's. Glassy ones have 0.15 to 0.4 of it, and some lie between.", "The hybrid's gaps of these glasses can miss those of real films by about 2 eV either way. Silica's is 9.9 eV against a measured 8.9 (Afanas'ev and Stesmans, 2000)."], "this_stack": {"electron_barrier_ev": 1.916, "hole_barrier_ev": 2.422, "r2scan_gap_at_one_k_point_ev": 1.077}, "mean_of_all_stacks": {"electron_barrier_ev": 1.883, "hole_barrier_ev": 2.455, "percent_with_a_gap": 90.0}, "partly_crystallised": false, "strongest_bragg_peak_of_the_cations": 0.381, "mean_atom_of_the_channel_faces": {"bonds_to_insulator_anions": 2.062, "bonds_to_insulator_cations": 0.0, "bonds_along_the_face": 0.0, "share_with_under_four_bonds": 0.0}, "largest_force_left_ev_angstrom": 0.049, "quench_ps": 13.8, "structure_from_learned_potential": {"lattice_angstrom": [[11.106, 0.0, 0.0], [0.0, 11.106, 0.0], [0.0, 0.0, 30.641]], "sites_fractional": [["Si", 0.0326, 0.0145, 0.4537], ["Ge", 0.2332, 0.254, 0.4502], ["Si", 0.0099, 0.4999, 0.4544], ["Ge", 0.2208, 0.7217, 0.4444], ["Si", 0.5128, 0.01, 0.4597], ["Ge", 0.7204, 0.2242, 0.4619], ["Si", 0.5316, 0.5369, 0.4608], ["Ge", 0.7452, 0.747, 0.4557], ["Si", 0.1083, 0.3719, 0.4038], ["Ge", 0.3822, 0.1266, 0.4119], ["Si", 0.1196, 0.8787, 0.4042], ["Ge", 0.388, 0.6209, 0.4074], ["Si", 0.6172, 0.378, 0.4153], ["Ge", 0.8796, 0.123, 0.4137], ["Si", 0.6158, 0.8764, 0.4105], ["Ge", 0.8811, 0.6237, 0.4106], ["Si", 0.9934, 0.2433, 0.3618], ["Ge", 0.2543, 0.0034, 0.3632], ["Si", 0.9992, 0.7484, 0.3622], ["Ge", 0.2479, 0.4975, 0.3629], ["Si", 0.5035, 0.2528, 0.3652], ["Ge", 0.7469, 0.0005, 0.3656], ["Si", 0.5035, 0.7512, 0.3625], ["Ge", 0.7459, 0.4982, 0.366], ["Si", 0.1223, 0.125, 0.3172], ["Ge", 0.3778, 0.375, 0.3172], ["Si", 0.1223, 0.625, 0.3172], ["Ge", 0.3778, 0.875, 0.3172], ["Si", 0.6223, 0.125, 0.3172], ["Ge", 0.8778, 0.375, 0.3172], ["Si", 0.6223, 0.625, 0.3172], ["Ge", 0.8778, 0.875, 0.3172], ["Si", 0.0027, 0.0, 0.2718], ["Ge", 0.2472, 0.25, 0.2718], ["Si", 0.0027, 0.5, 0.2718], ["Ge", 0.2472, 0.75, 0.2718], ["Si", 0.5027, 0.0, 0.2718], ["Ge", 0.7472, 0.25, 0.2718], ["Si", 0.5027, 0.5, 0.2718], ["Ge", 0.7472, 0.75, 0.2718], ["Si", 0.1223, 0.375, 0.2265], ["Ge", 0.3778, 0.125, 0.2265], ["Si", 0.1223, 0.875, 0.2265], ["Ge", 0.3778, 0.625, 0.2265], ["Si", 0.6223, 0.375, 0.2265], ["Ge", 0.8778, 0.125, 0.2265], ["Si", 0.6223, 0.875, 0.2265], ["Ge", 0.8778, 0.625, 0.2265], ["Si", 0.0027, 0.25, 0.1812], ["Ge", 0.2472, 0.0, 0.1812], ["Si", 0.0027, 0.75, 0.1812], ["Ge", 0.2472, 0.5, 0.1812], ["Si", 0.5027, 0.25, 0.1812], ["Ge", 0.7472, 0.0, 0.1812], ["Si", 0.5027, 0.75, 0.1812], ["Ge", 0.7472, 0.5, 0.1812], ["Si", 0.1223, 0.125, 0.1359], ["Ge", 0.3778, 0.375, 0.1359], ["Si", 0.1223, 0.625, 0.1359], ["Ge", 0.3778, 0.875, 0.1359], ["Si", 0.6223, 0.125, 0.1359], ["Ge", 0.8778, 0.375, 0.1359], ["Si", 0.6223, 0.625, 0.1359], ["Ge", 0.8778, 0.875, 0.1359], ["Si", 0.0023, 0.0028, 0.0884], ["Ge", 0.248, 0.256, 0.0893], ["Si", 0.0074, 0.4949, 0.0891], ["Ge", 0.251, 0.7476, 0.0899], ["Si", 0.5056, 0.0001, 0.0891], ["Ge", 0.748, 0.2516, 0.091], ["Si", 0.4977, 0.5001, 0.0919], ["Ge", 0.7507, 0.7515, 0.0877], ["Si", 0.1315, 0.3808, 0.0392], ["Ge", 0.3935, 0.1434, 0.046], ["Si", 0.13, 0.8772, 0.0439], ["Ge", 0.4038, 0.6452, 0.0456], ["Si", 0.6086, 0.3667, 0.0479], ["Ge", 0.8824, 0.1393, 0.0432], ["Si", 0.6269, 0.8814, 0.0405], ["Ge", 0.8911, 0.6238, 0.0435], ["Si", 0.0347, 0.2315, 0.9953], ["Ge", 0.261, 0.0249, 0.0025], ["Si", 0.0324, 0.7335, 0.9976], ["Ge", 0.2553, 0.537, 0.9984], ["Si", 0.5216, 0.2386, 0.9909], ["Ge", 0.7302, 0.0455, 0.995], ["Si", 0.5462, 0.7581, 0.9833], ["Ge", 0.7264, 0.5072, 0.0091], ["O", 0.0952, 0.8186, 0.6018], ["O", 0.016, 0.2876, 0.5761], ["O", 0.8261, 0.1202, 0.6734], ["O", 0.9343, 0.8511, 0.7027], ["Y", 0.8031, 0.336, 0.6972], ["O", 0.6265, 0.0935, 0.4769], ["Hf", 0.1941, 0.9867, 0.6208], ["O", 0.5941, 0.6034, 0.6081], ["O", 0.5979, 0.1645, 0.6027], ["O", 0.4147, 0.7349, 0.9605], ["Hf", 0.9292, 0.5752, 0.8682], ["O", 0.6595, 0.7472, 0.6928], ["Y", 0.5082, 0.7842, 0.6434], ["O", 0.4335, 0.6142, 0.6736], ["O", 0.0896, 0.1053, 0.8942], ["O", 0.9543, 0.7819, 0.9577], ["O", 0.811, 0.3081, 0.6158], ["O", 0.5204, 0.7143, 0.7923], ["Y", 0.7831, 0.2524, 0.9194], ["Hf", 0.0342, 0.5101, 0.6953], ["O", 0.7089, 0.4917, 0.7945], ["O", 0.6875, 0.2302, 0.8516], ["O", 0.7675, 0.4919, 0.5592], ["N", 0.3217, 0.6105, 0.5848], ["O", 0.3882, 0.8766, 0.8851], ["O", 0.2995, 0.1759, 0.7498], ["O", 0.5171, 0.5006, 0.8796], ["O", 0.7853, 0.6973, 0.8835], ["Hf", 0.5275, 0.982, 0.9125], ["O", 0.941, 0.4768, 0.8107], ["Hf", 0.4185, 0.2197, 0.6236], ["O", 0.0359, 0.6248, 0.7514], ["Hf", 0.8529, 0.606, 0.7705], ["O", 0.4908, 0.9665, 0.7821], ["O", 0.1765, 0.8871, 0.9192], ["Hf", 0.8103, 0.8434, 0.8388], ["O", 0.6248, 0.9425, 0.6308], ["O", 0.824, 0.0322, 0.5799], ["O", 0.0264, 0.0897, 0.7488], ["O", 0.826, 0.0604, 0.9466], ["O", 0.7271, 0.2609, 0.519], ["Hf", 0.4582, 0.2736, 0.7205], ["O", 0.9812, 0.9324, 0.4915], ["O", 0.9842, 0.5535, 0.6285], ["O", 0.2641, 0.6709, 0.8603], ["O", 0.2639, 0.2538, 0.8959], ["O", 0.9952, 0.3361, 0.6821], ["Y", 0.2645, 0.5217, 0.5184], ["N", 0.4475, 0.1109, 0.6808], ["Hf", 0.6341, 0.0825, 0.6699], ["Hf", 0.9504, 0.4536, 0.5686], ["Hf", 0.4394, 0.5121, 0.6197], ["O", 0.1305, 0.1152, 0.4719], ["O", 0.6412, 0.629, 0.4782], ["Hf", 0.3796, 0.4018, 0.9033], ["O", 0.2462, 0.8811, 0.7657], ["O", 0.4603, 0.5148, 0.5049], ["Y", 0.162, 0.4991, 0.805], ["N", 0.4448, 0.1112, 0.8666], ["Hf", 0.2769, 0.7378, 0.9188], ["O", 0.1384, 0.2822, 0.8208], ["Hf", 0.1517, 0.6505, 0.6109], ["Hf", 0.9323, 0.1514, 0.6142], ["Y", 0.6696, 0.5672, 0.913], ["Hf", 0.3541, 0.9917, 0.7275], ["Y", 0.0153, 0.0793, 0.8222], ["O", 0.17, 0.4203, 0.7345], ["O", 0.2939, 0.5214, 0.9398], ["Hf", 0.8006, 0.3411, 0.8173], ["O", 0.1301, 0.5873, 0.4618], ["Y", 0.826, 0.7065, 0.6639], ["O", 0.2968, 0.6155, 0.7706], ["Hf", 0.0826, 0.2948, 0.8865], ["Y", 0.3548, 0.7974, 0.8143], ["Y", 0.1279, 0.2177, 0.7102], ["Y", 0.1627, 0.1893, 0.5426], ["Hf", 0.3173, 0.5302, 0.7125], ["O", 0.0809, 0.4798, 0.881], ["N", 0.8488, 0.5407, 0.7078], ["O", 0.4948, 0.2287, 0.7867], ["O", 0.0706, 0.1106, 0.6534], ["Y", 0.3827, 0.8068, 0.5459], ["O", 0.1534, 0.6626, 0.9766], ["O", 0.5716, 0.8019, 0.5628], ["O", 0.7826, 0.7874, 0.5108], ["N", 0.3673, 0.3645, 0.6652], ["O", 0.0562, 0.0408, 0.5756], ["O", 0.1246, 0.1144, 0.9839], ["Hf", 0.5771, 0.0982, 0.8232], ["O", 0.4607, 0.3255, 0.9543], ["O", 0.4611, 0.9578, 0.5052], ["O", 0.2189, 0.951, 0.6858], ["O", 0.652, 0.9564, 0.8622], ["O", 0.2304, 0.0553, 0.8293], ["O", 0.9855, 0.2841, 0.9481], ["O", 0.6211, 0.2674, 0.6927], ["O", 0.3439, 0.4012, 0.8337], ["O", 0.8245, 0.258, 0.7625], ["O", 0.2632, 0.7361, 0.4992], ["O", 0.358, 0.0254, 0.9533], ["Y", 0.5079, 0.5207, 0.8048], ["O", 0.8486, 0.9829, 0.7928], ["Hf", 0.6763, 0.3293, 0.5741], ["O", 0.4998, 0.3645, 0.5859], ["Hf", 0.3181, 0.2168, 0.8175], ["N", 0.1767, 0.6287, 0.6773], ["O", 0.6856, 0.9894, 0.7248], ["O", 0.8189, 0.7405, 0.5931], ["O", 0.7558, 0.7619, 0.779], ["O", 0.4564, 0.4424, 0.7441], ["Hf", 0.6009, 0.8277, 0.7475], ["Hf", 0.2635, 0.0423, 0.8938], ["Hf", 0.8751, 0.0077, 0.7279], ["O", 0.4541, 0.8542, 0.7078], ["O", 0.7412, 0.4242, 0.9593], ["O", 0.9551, 0.4488, 0.4993], ["O", 0.9227, 0.2413, 0.8588], ["O", 0.9412, 0.9315, 0.8666], ["N", 0.6118, 0.1351, 0.9638], ["N", 0.2889, 0.1305, 0.594], ["Hf", 0.6942, 0.6672, 0.5561], ["O", 0.8053, 0.4481, 0.8804], ["O", 0.629, 0.6307, 0.9812], ["Y", 0.6364, 0.9975, 0.5627], ["O", 0.6043, 0.8459, 0.945], ["Y", 0.9402, 0.8817, 0.5567], ["N", 0.2536, 0.3263, 0.5011], ["Y", 0.1261, 0.7894, 0.722], ["Y", 0.9913, 0.9615, 0.9322], ["O", 0.3414, 0.8756, 0.6084], ["O", 0.0947, 0.5539, 0.5571], ["O", 0.9423, 0.707, 0.8245]]}, "structure_after_r2scan": {"lattice_angstrom": [[11.106, 0.0, 0.0], [0.0, 11.106, 0.0], [0.0, 0.0, 30.641]], "sites_fractional": [["Si", 0.0299, 0.0087, 0.4529], ["Ge", 0.2279, 0.2509, 0.4508], ["Si", 0.0075, 0.5008, 0.4529], ["Ge", 0.2212, 0.7176, 0.4435], ["Si", 0.5128, 0.0097, 0.4579], ["Ge", 0.7213, 0.2226, 0.4599], ["Si", 0.5282, 0.529, 0.4597], ["Ge", 0.7351, 0.746, 0.4554], ["Si", 0.1064, 0.3683, 0.4039], ["Ge", 0.3787, 0.1276, 0.4125], ["Si", 0.1205, 0.8749, 0.404], ["Ge", 0.3864, 0.6177, 0.407], ["Si", 0.6183, 0.3749, 0.4144], ["Ge", 0.8789, 0.1215, 0.4135], ["Si", 0.6119, 0.8739, 0.4095], ["Ge", 0.8776, 0.6275, 0.4111], ["Si", 0.992, 0.2419, 0.3613], ["Ge", 0.2536, 0.0022, 0.3631], ["Si", 0.9978, 0.7479, 0.3618], ["Ge", 0.2453, 0.4944, 0.3626], ["Si", 0.5016, 0.2513, 0.3648], ["Ge", 0.7459, 0.9989, 0.3651], ["Si", 0.5008, 0.7487, 0.3616], ["Ge", 0.7459, 0.4981, 0.3655], ["Si", 0.1223, 0.125, 0.3172], ["Ge", 0.3778, 0.375, 0.3172], ["Si", 0.1223, 0.625, 0.3172], ["Ge", 0.3778, 0.875, 0.3172], ["Si", 0.6223, 0.125, 0.3172], ["Ge", 0.8778, 0.375, 0.3172], ["Si", 0.6223, 0.625, 0.3172], ["Ge", 0.8778, 0.875, 0.3172], ["Si", 0.0027, 0.0, 0.2718], ["Ge", 0.2472, 0.25, 0.2718], ["Si", 0.0027, 0.5, 0.2718], ["Ge", 0.2472, 0.75, 0.2718], ["Si", 0.5027, 0.0, 0.2718], ["Ge", 0.7472, 0.25, 0.2718], ["Si", 0.5027, 0.5, 0.2718], ["Ge", 0.7472, 0.75, 0.2718], ["Si", 0.1223, 0.375, 0.2265], ["Ge", 0.3778, 0.125, 0.2265], ["Si", 0.1223, 0.875, 0.2265], ["Ge", 0.3778, 0.625, 0.2265], ["Si", 0.6223, 0.375, 0.2265], ["Ge", 0.8778, 0.125, 0.2265], ["Si", 0.6223, 0.875, 0.2265], ["Ge", 0.8778, 0.625, 0.2265], ["Si", 0.0027, 0.25, 0.1812], ["Ge", 0.2472, 0.0, 0.1812], ["Si", 0.0027, 0.75, 0.1812], ["Ge", 0.2472, 0.5, 0.1812], ["Si", 0.5027, 0.25, 0.1812], ["Ge", 0.7472, 0.0, 0.1812], ["Si", 0.5027, 0.75, 0.1812], ["Ge", 0.7472, 0.5, 0.1812], ["Si", 0.1223, 0.125, 0.1359], ["Ge", 0.3778, 0.375, 0.1359], ["Si", 0.1223, 0.625, 0.1359], ["Ge", 0.3778, 0.875, 0.1359], ["Si", 0.6223, 0.125, 0.1359], ["Ge", 0.8778, 0.375, 0.1359], ["Si", 0.6223, 0.625, 0.1359], ["Ge", 0.8778, 0.875, 0.1359], ["Si", 0.0006, 0.003, 0.0885], ["Ge", 0.2468, 0.2563, 0.0898], ["Si", 0.005, 0.4954, 0.0896], ["Ge", 0.2498, 0.7479, 0.0896], ["Si", 0.5049, 0.0002, 0.0894], ["Ge", 0.7473, 0.2522, 0.0911], ["Si", 0.4954, 0.5014, 0.0916], ["Ge", 0.7495, 0.7523, 0.0881], ["Si", 0.1264, 0.3785, 0.0397], ["Ge", 0.3902, 0.1421, 0.0465], ["Si", 0.1259, 0.876, 0.0436], ["Ge", 0.3984, 0.6419, 0.0435], ["Si", 0.6075, 0.3676, 0.0481], ["Ge", 0.8794, 0.1375, 0.0428], ["Si", 0.6243, 0.88, 0.0406], ["Ge", 0.8884, 0.623, 0.0439], ["Si", 0.0293, 0.23, 0.9954], ["Ge", 0.2535, 0.0259, 0.0039], ["Si", 0.0286, 0.7312, 0.998], ["Ge", 0.2488, 0.5313, 0.9986], ["Si", 0.5171, 0.2396, 0.9922], ["Ge", 0.7245, 0.0433, 0.9954], ["Si", 0.5385, 0.7505, 0.9857], ["Ge", 0.7262, 0.5061, 0.009], ["O", 0.0885, 0.8115, 0.5998], ["O", 0.9992, 0.2833, 0.5755], ["O", 0.8123, 0.1082, 0.6733], ["O", 0.9137, 0.8399, 0.7028], ["Y", 0.7848, 0.3278, 0.6968], ["O", 0.6291, 0.0911, 0.4729], ["Hf", 0.1804, 0.9822, 0.6205], ["O", 0.5907, 0.5991, 0.6103], ["O", 0.5843, 0.1508, 0.6001], ["O", 0.4202, 0.7107, 0.9556], ["Hf", 0.9114, 0.5666, 0.8668], ["O", 0.6408, 0.7378, 0.6937], ["Y", 0.4911, 0.7759, 0.6428], ["O", 0.4217, 0.6053, 0.6743], ["O", 0.0736, 0.098, 0.8936], ["O", 0.9493, 0.7727, 0.9573], ["O", 0.792, 0.2953, 0.6167], ["O", 0.4982, 0.7119, 0.7928], ["Y", 0.7722, 0.2484, 0.9194], ["Hf", 0.0174, 0.5015, 0.6935], ["O", 0.6897, 0.4859, 0.7928], ["O", 0.6729, 0.2232, 0.8522], ["O", 0.7565, 0.4844, 0.559], ["N", 0.3175, 0.6073, 0.5857], ["O", 0.3793, 0.8761, 0.8882], ["O", 0.2844, 0.1653, 0.7489], ["O", 0.5011, 0.4904, 0.8785], ["O", 0.7687, 0.6895, 0.8833], ["Hf", 0.518, 0.9815, 0.9146], ["O", 0.9208, 0.4684, 0.8092], ["Hf", 0.407, 0.2108, 0.6218], ["O", 0.0194, 0.6119, 0.7506], ["Hf", 0.8321, 0.5979, 0.7691], ["O", 0.473, 0.9598, 0.782], ["O", 0.168, 0.8856, 0.9218], ["Hf", 0.7937, 0.8348, 0.8386], ["O", 0.6175, 0.9286, 0.6304], ["O", 0.815, 0.0256, 0.5798], ["O", 0.0101, 0.0754, 0.7485], ["O", 0.8158, 0.054, 0.9458], ["O", 0.7282, 0.2567, 0.5171], ["Hf", 0.4434, 0.2631, 0.7195], ["O", 0.9784, 0.9262, 0.4908], ["O", 0.9732, 0.545, 0.6267], ["O", 0.2601, 0.6729, 0.8621], ["O", 0.2479, 0.2447, 0.8972], ["O", 0.9768, 0.3264, 0.6814], ["Y", 0.2641, 0.5187, 0.5181], ["N", 0.4315, 0.101, 0.6786], ["Hf", 0.6198, 0.0709, 0.6688], ["Hf", 0.942, 0.4508, 0.5662], ["Hf", 0.4339, 0.5052, 0.6202], ["O", 0.1272, 0.1097, 0.4715], ["O", 0.6356, 0.6239, 0.4777], ["Hf", 0.3667, 0.3908, 0.9033], ["O", 0.2313, 0.8683, 0.7648], ["O", 0.46, 0.4993, 0.504], ["Y", 0.1422, 0.4841, 0.8018], ["N", 0.4321, 0.1098, 0.8665], ["Hf", 0.2728, 0.7371, 0.9199], ["O", 0.1229, 0.2666, 0.8199], ["Hf", 0.1435, 0.6433, 0.6102], ["Hf", 0.9188, 0.1464, 0.6145], ["Y", 0.6507, 0.5607, 0.9133], ["Hf", 0.3355, 0.9824, 0.7262], ["Y", 0.0001, 0.0708, 0.8222], ["O", 0.1529, 0.408, 0.7326], ["O", 0.2797, 0.5062, 0.9406], ["Hf", 0.7807, 0.3359, 0.8166], ["O", 0.1286, 0.5854, 0.4613], ["Y", 0.8014, 0.6965, 0.6617], ["O", 0.2851, 0.5925, 0.7712], ["Hf", 0.068, 0.2869, 0.8856], ["Y", 0.3423, 0.8086, 0.8172], ["Y", 0.1092, 0.2081, 0.7112], ["Y", 0.1472, 0.1862, 0.5421], ["Hf", 0.3035, 0.5169, 0.711], ["O", 0.0639, 0.4715, 0.8781], ["N", 0.8321, 0.5333, 0.7059], ["O", 0.4805, 0.2169, 0.7858], ["O", 0.0588, 0.1061, 0.6528], ["Y", 0.3708, 0.8167, 0.5451], ["O", 0.151, 0.6606, 0.9781], ["O", 0.5548, 0.7899, 0.5627], ["O", 0.7655, 0.7912, 0.5107], ["N", 0.3548, 0.3581, 0.6638], ["O", 0.0449, 0.0356, 0.5754], ["O", 0.1212, 0.1155, 0.9833], ["Hf", 0.5648, 0.0921, 0.8235], ["O", 0.4536, 0.3211, 0.9545], ["O", 0.4643, 0.9589, 0.5045], ["O", 0.1995, 0.9422, 0.6856], ["O", 0.6373, 0.9498, 0.8626], ["O", 0.2202, 0.0406, 0.8306], ["O", 0.9772, 0.2804, 0.9483], ["O", 0.6056, 0.2545, 0.6918], ["O", 0.3261, 0.3881, 0.8336], ["O", 0.8059, 0.2499, 0.7623], ["O", 0.2637, 0.7305, 0.4985], ["O", 0.35, 0.0246, 0.9547], ["Y", 0.4774, 0.518, 0.8042], ["O", 0.8297, 0.9761, 0.7932], ["Hf", 0.6668, 0.3181, 0.5724], ["O", 0.494, 0.3578, 0.5863], ["Hf", 0.3063, 0.2047, 0.8172], ["N", 0.1625, 0.6206, 0.6769], ["O", 0.6674, 0.9816, 0.7245], ["O", 0.8092, 0.7329, 0.5904], ["O", 0.736, 0.7551, 0.7793], ["O", 0.4431, 0.4303, 0.7433], ["Hf", 0.5814, 0.8203, 0.7476], ["Hf", 0.2503, 0.041, 0.8959], ["Hf", 0.8565, 0.9968, 0.7282], ["O", 0.438, 0.8484, 0.7065], ["O", 0.7357, 0.4233, 0.959], ["O", 0.9475, 0.4521, 0.4975], ["O", 0.907, 0.236, 0.8585], ["O", 0.9298, 0.9188, 0.8654], ["N", 0.6062, 0.1355, 0.9656], ["N", 0.275, 0.1249, 0.5926], ["Hf", 0.6817, 0.6589, 0.5552], ["O", 0.7859, 0.4418, 0.8793], ["O", 0.6327, 0.6306, 0.9824], ["Y", 0.6308, 0.983, 0.562], ["O", 0.5901, 0.85, 0.9487], ["Y", 0.9321, 0.8763, 0.5557], ["N", 0.2399, 0.3249, 0.5018], ["Y", 0.1078, 0.7801, 0.7216], ["Y", 0.9785, 0.9516, 0.9308], ["O", 0.3308, 0.8743, 0.6092], ["O", 0.0926, 0.544, 0.5567], ["O", 0.9232, 0.6981, 0.8229]]}, "definitions": "The barrier for holes is the channel's valence edge less the insulator's, and that for electrons is the insulator's conduction edge less the channel's. By our own rule, the glass's valence edge passes over one filled level for every 20 anions, which in oxides usually puts it 0.2 to 0.7 eV under the highest, and with nitrogen can put it further. Its conduction edge passes over up to as many empty levels that are spread over fewer than ten atoms.", "run_times": ["r²SCAN and HSE06 on the channel's crystal in our DFT code (8 atoms): 40 s on 16 vCPUs (AMD EPYC).", "melt, quench and vibrations of the glass with PET-MAD, 6 runs (95 atoms): 874 to 1,043 s each on 4 vCPUs (Intel Xeon).", "r²SCAN relaxation of the glass in our DFT code, 6 runs (95 atoms): 174 to 1,199 s each on 16 vCPUs (AMD EPYC, Intel Xeon).", "levels of the glass in our DFT code, once with HSE06 and twice with dielectric-dependent PBE0, 6 runs (95 atoms): 443 to 606 s each on 16 vCPUs (AMD EPYC, Intel Xeon).", "melt and quench of the insulator on the channel with PET-MAD, 10 runs (220 atoms): 545 to 1,591 s each on 16 vCPUs (AMD EPYC, Intel Xeon).", "r²SCAN relaxation of the stack in our DFT code, 10 runs (220 atoms): 201 to 731 s each on 16 vCPUs (AMD EPYC, Intel Xeon)."]}